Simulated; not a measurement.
{"formula": "Y3Mg2Cu3", "space_group": "P6_3/mcm", "property": "orbital make-up of the electronic states", "method": {"name": "r²SCAN, with Löwdin's projections of the states", "program": "our DFT code", "known_error": "In our tests on 61 crystals, our DFT code and VASP agreed within 0.05 eV on a centre and 1 point on a share nine times in ten, but another choice of orbitals often changes a share by 10 to 60% of itself, and typically moves a centre by 0.1 eV, or by 0.3 for an early metal's d and 0.7 for a metal's p."}, "notes": ["Our DFT code projects the states on free atoms' orbitals, made orthogonal by Löwdin's method, and our own script averages over energy, so counts and shares are approximate.", "A shell's centre is the mean energy of the middle 80% of its filled states, over all its element's atoms, and its marks are the means around their 10% and 90% points. Its count includes its share of the bonds, so a formally empty shell has one too.", "Energies are from the Fermi level, and states are counted down to −12 eV, or −17 for Y 4d. A shell may have gaps between its marks, so its centre is a mean and needn't be a level. Weight in a distant band can pull a mark far out, and the centre too.", "Densities of states are of both spins, and are converged to about 5%, except beside narrow peaks and in dips. Those at the Fermi level are averaged over about 0.1 eV, so beside a steep edge they take in its tail.", "The rest of the states lies in shells that aren't named, such as most elements' outer s, or in no orbital, as between the atoms. Most metals' empty p shells aren't projected on, so their neighbours' counts and shares take in part of that weight.", "The d shell of Y is wide enough to take in part of the neighbours' states, so its weight in the filled states and at the Fermi level can be too high."], "caution": "The crystal's structure or ground state is in some doubt; see the notes after the results.", "values": {"filled_shells": {"Y 4d": {"electrons_per_atom": 2.4, "centre_eV": -1.67, "lower_mark_eV": -3.9, "upper_mark_eV": -0.2}, "Cu 3d": {"electrons_per_atom": 9.7, "centre_eV": -3.25, "lower_mark_eV": -3.6, "upper_mark_eV": -2.9}}, "states_at_the_fermi_level_per_eV_per_atom": 0.68, "mean_states_per_eV_per_atom_in_ranges_from_the_fermi_level": {"−1.5 to 0 eV": 0.56, "−0.3 to 0 eV": 0.64, "0 to 0.3 eV": 0.81, "0 to 1.5 eV": 0.7}, "shares_at_the_fermi_level_percent": {"Y 4d": 64, "Cu 3d": 3, "the rest": 33}, "states_at_the_fermi_level_per_eV_per_atom_of_its_element": {"Y 4d": 1.15, "Cu 3d": 0.062}}, "structure": {"cell": {"a": 8.324, "c": 5.671}, "sites": [["Y", "6g", 0.267, 0, 0.25], ["Mg", "4d", "1/3", "2/3", 0], ["Cu", "6g", 0.6051, 0, 0.25]], "relaxed_in": "r²SCAN", "starting_structure": "a calculated one from the Alexandria database"}, "ground_state": {"method": "r²SCAN", "program": "our DFT code", "energy_above_hull_meV_per_atom": 30, "magnetic_order": "ferromagnetic", "kind_of_order_is_decided_in_this_method": false}, "notes_on_the_results": {"notes": ["Within 1.5 eV of the Fermi level the density of states, per eV and atom and averaged over about 0.1 eV, is highest (0.88) at +0.25 eV. Within 1.5 eV of the Fermi level it is lowest (0.37) at −1.20 eV.", "The remaining notes are on the crystal's structure and ground state.", "The magnetic order is undecided, since the lowest states are too close to rank with confidence. DFT often gives a metal weak moments that the real one lacks, so this one's may not be real."]}, "run_times": {"this_property": ["Our DFT code, r²SCAN single point with density of states, 2 runs (16 atoms, 972-point k-mesh for the density of states, spin-polarised): 40 s (150 k-points) and 3.9 min (640 k-points) on 16 vCPUs."]}}